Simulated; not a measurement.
{"formula": "Sc2CoSi2", "space_group": "Pbam", "property": "magnetic ordering temperature, exchange couplings and magnons", "method": {"name": "r²SCAN linear response, with a classical Monte Carlo", "program": "The DFT code and UppASD 6.0.2"}, "notes": ["The spins are turned slightly, with all the electrons free to relax, and the energy is mapped on E = −Σ J e·e over pairs of unit vectors, so a positive J favours parallel spins.", "The model leaves out anisotropy, which can hold a collinear order against a small gain.", "The Curie–Weiss temperature is much rougher than an ordering temperature, and can have the wrong sign where couplings compete.", "A coupling's neighbours are the number of such pairs that an atom of its first site has, on average.", "The remaining notes are on the crystal's structure and ground state.", "r²SCAN puts the magnetic metals Cr, Fe and Co too low in energy beside many of their compounds, so one that has been made can seem unstable, most of all where that element is among its competing phases.", "r²SCAN can give a metal moments that are too large, or that the real one lacks, and can choose the wrong order."], "caution": "Some of these results are doubtful; see the notes after them.", "values": {"neel_temperature_K": null, "mean_field_temperature_K": null, "curie_weiss_temperature_K": -107, "model_keeps_the_order": false, "magnon_bandwidth_meV": null, "mean_spins_with_what_they_induce_μB": {"Co": 0.48}, "chief_couplings": [{"pair": "Co–Co", "distance_Å": 4.21, "neighbours": 2, "spins": "opposed", "J_meV": -12.4}, {"pair": "Co–Co", "distance_Å": 4.34, "neighbours": 2, "spins": "parallel", "J_meV": 3.8}, {"pair": "Co–Co", "distance_Å": 4.34, "neighbours": 2, "spins": "opposed", "J_meV": 1.5}, {"pair": "Co–Co", "distance_Å": 5.95, "neighbours": 2, "spins": "opposed", "J_meV": -4.0}, {"pair": "Co–Co", "distance_Å": 6.04, "neighbours": 8, "spins": "half opposed", "J_meV": -1.7}, {"pair": "Co–Co", "distance_Å": 6.31, "neighbours": 2, "spins": "parallel", "J_meV": 3.3}, {"pair": "Co–Co", "distance_Å": 7.58, "neighbours": 4, "spins": "opposed", "J_meV": -0.9}, {"pair": "Co–Co", "distance_Å": 12.62, "neighbours": 2, "spins": "opposed", "J_meV": 1.1}, {"pair": "Co–Co", "distance_Å": 12.62, "neighbours": 6, "spins": "67% opposed", "J_meV": 0.0}]}, "structure": {"cell": {"a": 5.952, "b": 6.309, "c": 4.205}, "sites": [["Sc", "4g", 0.208, 0.361, 0], ["Co", "2b", 0, 0, 0.5], ["Si", "4h", 0.1337, 0.645, 0.5]], "relaxed_in": "r²SCAN", "starting_structure": "a calculated one from the Alexandria database"}, "ground_state": {"method": "r²SCAN", "program": "dft", "energy_above_hull_meV_per_atom": 94, "magnetic_order": "antiferromagnetic", "kind_of_order_is_decided_in_this_method": null}, "notes_on_the_results": {"notes": ["In this calculation it is a metal.", "All of one atom's couplings add up to: Co +39.9 meV. In such a sum each counts as positive where it favours this order. The model fades them out between 12 and 24 Å, and each sum is of the faded ones, though the chief couplings are given whole. Pairs that the crystal's symmetry relates have different couplings in this order, which no Heisenberg model on a rigid lattice would give. The couplings are therefore averaged, and then add up to: Co +34.8 meV. In the model, parallel spins lie 31 meV per spin above this order, with the structure held.", "Cooled in UppASD, the model ends in another collinear order, 13 meV per spin below this order. That gain is 42.0% of the cooled state's energy. In that state the Co–Co pairs at 5.95 Å that are opposed in this order have a mean cosine of +1.00, and the Co–Co pairs at 6.04 Å that are parallel in this order have a mean cosine of −1.00. That is for the averaged couplings. With those that were calculated, a small turn lowers this order's energy markedly, so a canted state or another order may lie lower.", "In a classical Monte Carlo (UppASD) the cooled state orders at 182 K, against 232 K in mean field. Since that state isn't the collinear order that was calculated, neither of its temperatures is given as a value. Couplings from small turns may not hold so far from the calculated order, so they suggest only that turning some spins would lower it. Moments this small change their size as they turn, which the model leaves out, so the temperatures may be wrong by a factor of two or more.", "The response is on a k-mesh of 288 points, with a smearing of 0.1 eV.", "A metal's distant couplings converge slowly. In our test on 142 metals of up to 16 atoms, by the force theorem, a k-mesh 1.5 times as fine, with the couplings faded out by 36 Å, changed the mean-field temperature by a median 1%. It changed those stiffnesses and magnon speeds that we would give as values by a median 3%, and one in ten by over 14%, and it reversed the order's stability against small turns in 9 of the metals.", "The remaining notes are on the crystal's structure and ground state.", "Whether the kind of order is decided isn't given, since it didn't pass our checks.", "The crystal's relaxation began in space group P4/mbm with 10 atoms in the primitive cell, and didn't keep that symmetry.", "Another structure of this formula, one from the Materials Project in space group C2/m, lies 91 meV per atom below the crystal.", "Against the structure on which the magnetic orders were first compared, the lowest one's relaxation strains the crystal by up to 4.4% and shifts atoms by up to 0.31 Å."]}, "run_times": {"this_property": ["r²SCAN single point (20 atoms, 75 k-points, spin-polarised, light settings): 13 s on 16 vCPUs (Intel Xeon).", "r²SCAN single point with exchange couplings (20 atoms, 288 k-points, spin-polarised): 21 min on 16 vCPUs (Intel Xeon).", "UppASD, classical Heisenberg Monte Carlo temperature scan with the model's ground state (4 spins and 1,464 couplings per cell, supercells of some thousands of spins): 7.7 min on 2 vCPUs (AMD EPYC).", "Together these used 6.0 vCPU-hours."]}}